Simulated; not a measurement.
{"title": "Te in place of Si, by its depth in Si(001)-2×1", "sort": "surface segregation", "process": "epitaxy on Si from the vapour, or its doping, pretreatment or contamination", "equation": "Te (deep) + Si (shallow) → Te (shallow) + Si (deep)", "surface": "Si(001)-2×1: rows of dimers, eight to a cell. It is clean.", "series": [{"series": "surface segregation, as the dopant changes (crystal: Si; face: (001)-2×1; cover: none)", "what_changes": "the dopant", "here": "Te"}, {"series": "surface segregation, as the crystal changes (dopant: Te; face: (001)-2×1; cover: none)", "what_changes": "the crystal", "here": "Si"}, {"series": "surface segregation, as the face changes (dopant: Te; crystal: Si; cover: none)", "what_changes": "the face", "here": "(001)-2×1"}, {"series": "surface segregation, as the cover changes (dopant: Te; crystal: Si; face: (001)-2×1)", "what_changes": "the cover", "here": "none"}, {"series": "surface segregation, as the strain changes (dopant: Te; crystal: Si; face: (001)-2×1; cover: none)", "what_changes": "the strain", "here": "none"}, {"series": "surface segregation, as the top layers change (dopant: Te; crystal: Si; face: (001)-2×1; cover: none)", "what_changes": "the top layers", "here": "the crystal's own"}], "method": {"slab": "The slab has 14 atomic layers, and was built at the bulk's r²SCAN+rVV10 lattice constants. Its lowest two layers are held, as is the underside's ending of H. The top's reconstruction and cover were chosen, and weren't tested against others. The dopant was relaxed from the lattice's sites, and from those with four neighbours in the lattice also with one bond stretched. No other form, such as an interstitial, was searched for. For this record DFT relaxed all but the 64 held atoms of the slab's 256 (Si₂₂₃H₃₂Te), in a periodic cell of 15.37 by 15.37 Å at 90° (2.36 nm²) that is 32.5 Å high.", "dft": "Plane-wave PAW DFT in our DFT code, with a cutoff of 510 eV (around which the plane waves fade out), the single k-point (0.25, 0.25), Gaussian smearing of 0.02 eV and a dipole correction. Structures were converged on r²SCAN+rVV10's own forces, to 0.03 eV/Å unless a doubt says otherwise, by our optimiser, in which a learned potential only chooses the next point. Each energy is then a single point with a search for lower electronic states, magnetic ones included. The values in HSE06-D3(BJ), rev-vdW-DF2 and RPBE are such single points on r²SCAN+rVV10's structures, and not those methods' own minima or saddles. RPBE has no dispersion term, so can put a state that dispersion binds, as it does a large adsorbed molecule, far too high. The values on a finer k-mesh are single points on the same structures.", "search": "Each slab was relaxed by DFT from the built lattice, with no search for rebuilt forms, so a lower form may exist."}, "known_errors": ["This sort of step missed our check against measurements. Against 6 measured segregation enthalpies on Si(001) and Ge(001), r²SCAN+rVV10 was off by 0.29 eV on average (53% of their mean size), and too low in 4. On the same structures the error was 0.30 eV (53%) in HSE06-D3(BJ), 0.26 eV (47%) in rev-vdW-DF2, 0.28 eV (51%) in RPBE. Of 9 differences over 0.3 eV between those cases, r²SCAN+rVV10 had the right sign in 8, and was off by 0.39 eV (72%) on average. The references are all one laboratory's, from growth that may not have reached equilibrium, and no compound was checked.", "On our structures, mostly of non-metals, VASP's single points repeated 133 of r²SCAN+rVV10's barriers to 0.008 eV on average (1% of their mean size), and 159 reaction energies to 0.012 eV (1%). A finer k-mesh moved such values by under 0.01 eV on average (under 1%), and by 0.17 eV at most.", "Segregation energies can depend more on the k-mesh than that average, where the dopant gives a carrier. A dopant can also give its carrier to the surface's own states, and its energy then needn't have levelled off by the deep reference's layer.", "Energies are electronic ones, extrapolated to no smearing, with no zero-point, thermal or entropy terms and no spin–orbit coupling. They hold for this slab and coverage, and the slab's size wasn't varied for this case."], "doubts": ["Some of these results are doubtful; see the notes after them."], "values": [{"quantity": "segregation energy to the top atomic layer", "definition": "The neutral slab's energy with the Te atom there, less that with it in the ninth atomic layer, so it's negative where the shallower site is favoured. There is one Te atom to 236 Å² of the face, so neither state is the dilute bulk's.", "eV": {"r²SCAN+rVV10": -3.42, "HSE06-D3(BJ)": -3.53, "rev-vdW-DF2": -3.2, "RPBE": -3.28, "r²SCAN+rVV10 on a finer k-mesh": -3.34}, "agreement": "The slab's 3 methods with dispersion agree on the sign, and span 0.33 eV, or 10% of r²SCAN+rVV10's value. RPBE, without dispersion, has the same sign as r²SCAN+rVV10."}, {"quantity": "segregation energy to the second atomic layer", "definition": "As for the value before, at this site.", "eV": {"r²SCAN+rVV10": -1.41, "HSE06-D3(BJ)": -1.55, "rev-vdW-DF2": -1.17, "RPBE": -1.23, "r²SCAN+rVV10 on a finer k-mesh": -1.33}, "agreement": "The slab's 3 methods with dispersion agree on the sign, and span 0.38 eV, or 27% of r²SCAN+rVV10's value. RPBE, without dispersion, has the same sign as r²SCAN+rVV10."}, {"quantity": "segregation energy to the third atomic layer (between the dimer rows)", "definition": "As for the value before, at this site.", "eV": {"r²SCAN+rVV10": -0.75, "HSE06-D3(BJ)": -0.77, "rev-vdW-DF2": -0.62, "RPBE": -0.65, "r²SCAN+rVV10 on a finer k-mesh": -0.7}, "agreement": "The slab's 3 methods with dispersion agree on the sign, and span 0.15 eV, or 20% of r²SCAN+rVV10's value. RPBE, without dispersion, has the same sign as r²SCAN+rVV10."}, {"quantity": "segregation energy to the third atomic layer (under a dimer row)", "definition": "As for the value before, at this site.", "eV": {"r²SCAN+rVV10": -0.91, "HSE06-D3(BJ)": -1.01, "rev-vdW-DF2": -0.65, "RPBE": -0.71, "r²SCAN+rVV10 on a finer k-mesh": -0.83}, "agreement": "The slab's 3 methods with dispersion agree on the sign, and span 0.36 eV, or 40% of r²SCAN+rVV10's value. RPBE, without dispersion, has the same sign as r²SCAN+rVV10."}, {"quantity": "segregation energy to the fourth atomic layer (between the dimer rows)", "definition": "As for the value before, at this site.", "eV": {"r²SCAN+rVV10": -0.69, "HSE06-D3(BJ)": -0.73, "rev-vdW-DF2": -0.57, "RPBE": -0.58, "r²SCAN+rVV10 on a finer k-mesh": -0.66}, "agreement": "The slab's 3 methods with dispersion agree on the sign, and span 0.16 eV, or 23% of r²SCAN+rVV10's value. RPBE, without dispersion, has the same sign as r²SCAN+rVV10."}, {"quantity": "segregation energy to the fourth atomic layer (under a dimer row)", "definition": "As for the value before, at this site.", "eV": {"r²SCAN+rVV10": -1.56, "HSE06-D3(BJ)": -1.34, "rev-vdW-DF2": -1.23, "RPBE": -1.24, "r²SCAN+rVV10 on a finer k-mesh": -1.54}, "agreement": "The slab's 3 methods with dispersion agree on the sign, and span 0.33 eV, or 21% of r²SCAN+rVV10's value. RPBE, without dispersion, has the same sign as r²SCAN+rVV10."}, {"quantity": "segregation energy to the sixth atomic layer", "definition": "As for the value before, at this site.", "eV": {"r²SCAN+rVV10": -0.35, "HSE06-D3(BJ)": -0.4, "rev-vdW-DF2": -0.26, "RPBE": -0.26, "r²SCAN+rVV10 on a finer k-mesh": -0.33}, "agreement": "The slab's 3 methods with dispersion agree on the sign, and span 0.14 eV, or 40% of r²SCAN+rVV10's value. RPBE, without dispersion, has the same sign as r²SCAN+rVV10."}], "notes": ["HSE06-D3(BJ)'s values are less sure, since the program warned of the state “Te in the top atomic layer”, the state “Te in the second atomic layer”, the state “Te in the third atomic layer (between the dimer rows)”, the state “Te in the third atomic layer (under a dimer row)”, the state “Te in the fourth atomic layer (between the dimer rows)”, the state “Te in the fourth atomic layer (under a dimer row)”, the state “Te in the sixth atomic layer” and the state “Te in the ninth atomic layer” (dispersion reference change, gap may close).", "rev-vdW-DF2's values are less sure, since the program warned of the state “Te in the third atomic layer (between the dimer rows)” (unconfirmed state).", "In rev-vdW-DF2 the atoms' moments differ much from r²SCAN+rVV10's in the state “Te in the fourth atomic layer (under a dimer row)” and the state “Te in the sixth atomic layer”.", "RPBE's values are less sure, since the program warned of the state “Te in the fourth atomic layer (between the dimer rows)” (unconfirmed state).", "r²SCAN+rVV10 on a finer k-mesh's values are less sure, since the program warned of the state “Te in the fourth atomic layer (between the dimer rows)” and the state “Te in the sixth atomic layer” (unconfirmed state, uncompensated moments).", "In r²SCAN+rVV10 on a finer k-mesh the atoms' moments differ much from r²SCAN+rVV10's in the state “Te in the third atomic layer (between the dimer rows)”, the state “Te in the fourth atomic layer (between the dimer rows)” and the state “Te in the sixth atomic layer”."], "states": {"about": "All of these are r²SCAN+rVV10's, unless a key names another method. An atom's number is its place in the cell, and a bonded neighbour is any atom within about 1.3 times the sum of the covalent radii, which at a saddle can be a mere contact. Bader's charges are left out where their basins were doubtful, and on a slab with covalent bonds between like atoms, where their signs can mislead. Löwdin's are on another scale, and are too positive by the electrons that their orbitals miss, as their mean shows. Atoms' moments are Hirshfeld's. A slab's gap and edges are those of the whole thin slab at its k-points, surface states and underside included, so they aren't the material's own. Those points omit Γ, so they can overstate even the slab's gap, and serve only to compare states. The dipole is the whole cell's, and is positive where its positive end is on top.", "each": [{"state": "Te in the top atomic layer", "formula": "Si₂₂₃H₃₂Te", "forms_relaxed_by_dft": 2, "bonded_neighbours_Å": {"Te11": "Si23 2.62, Si27 2.62, Si12 2.74"}, "loewdin_charges_e": {"Te11": 0.22, "mean of all atoms": 0.04}, "gap_eV": {"r²SCAN+rVV10": 0.6, "HSE06-D3(BJ)": 0.99}, "band_edges_from_the_vacuum_eV": {"r²SCAN+rVV10": {"highest_filled": -5.33, "lowest_empty": -4.73}, "HSE06-D3(BJ)": {"highest_filled": -5.5, "lowest_empty": -4.52}}, "dipole_e_Å": -0.33, "positions_Å": "Te11 8.27 7.69 24.78; Si12 11.01 7.69 24.86; Si23 7.82 5.62 23.24; Si27 7.82 9.76 23.24"}, {"state": "Te in the second atomic layer", "formula": "Si₂₂₃H₃₂Te", "forms_relaxed_by_dft": 6, "bonded_neighbours_Å": {"Te23": "Si39 2.59, Si38 2.64, Si11 2.68, Si7 2.69"}, "loewdin_charges_e": {"Te23": 0.45, "mean of all atoms": 0.04}, "moments_muB": {"cell": 0.0, "Si12": 0.54, "Si8": -0.52}, "gap_eV": {"r²SCAN+rVV10": 0.38, "HSE06-D3(BJ)": 0.67}, "band_edges_from_the_vacuum_eV": {"r²SCAN+rVV10": {"highest_filled": -5.18, "lowest_empty": -4.81}, "HSE06-D3(BJ)": {"highest_filled": -5.28, "lowest_empty": -4.61}}, "dipole_e_Å": -0.45, "positions_Å": "Si7 8.36 3.70 24.98; Si11 8.30 7.87 24.97; Te23 7.77 5.78 23.38; Si38 5.57 5.77 21.93; Si39 9.74 5.77 21.71"}, {"state": "Te in the third atomic layer (between the dimer rows)", "formula": "Si₂₂₃H₃₂Te", "forms_relaxed_by_dft": 3, "bonded_neighbours_Å": {"Te38": "Si58 2.65, Si54 2.65, Si23 2.68, Si22 2.68"}, "loewdin_charges_e": {"Te38": 0.41, "mean of all atoms": 0.04}, "moments_muB": {"cell": 0.0, "Si8": -0.2, "Si9": 0.2, "Si11": -0.18, "Si6": 0.18}, "gap_eV": {"r²SCAN+rVV10": 0.38, "HSE06-D3(BJ)": 0.52}, "band_edges_from_the_vacuum_eV": {"r²SCAN+rVV10": {"highest_filled": -4.96, "lowest_empty": -4.58}, "HSE06-D3(BJ)": {"highest_filled": -4.92, "lowest_empty": -4.41}}, "dipole_e_Å": -0.54, "positions_Å": "Si22 3.43 5.93 23.47; Si23 8.10 5.61 23.47; Te38 5.77 5.77 22.16; Si54 5.75 3.66 20.55; Si58 5.78 7.87 20.55"}, {"state": "Te in the third atomic layer (under a dimer row)", "formula": "Si₂₂₃H₃₂Te", "forms_relaxed_by_dft": 3, "bonded_neighbours_Å": {"Te39": "Si55 2.56, Si59 2.56, Si24 2.64, Si23 2.64"}, "loewdin_charges_e": {"Te39": 0.44, "mean of all atoms": 0.04}, "moments_muB": {"cell": 0.0, "Si8": 0.52, "Si11": -0.52}, "gap_eV": {"r²SCAN+rVV10": 0.34, "HSE06-D3(BJ)": 0.63}, "band_edges_from_the_vacuum_eV": {"r²SCAN+rVV10": {"highest_filled": -5.18, "lowest_empty": -4.83}, "HSE06-D3(BJ)": {"highest_filled": -5.28, "lowest_empty": -4.65}}, "dipole_e_Å": -0.58, "positions_Å": "Si23 7.70 5.68 23.55; Si24 11.51 5.85 23.55; Te39 9.61 5.76 21.72; Si55 9.59 3.64 20.29; Si59 9.62 7.89 20.29"}, {"state": "Te in the fourth atomic layer (between the dimer rows)", "formula": "Si₂₂₃H₃₂Te", "forms_relaxed_by_dft": 3, "bonded_neighbours_Å": {"Te58": "Si75 2.65, Si74 2.66, Si38 2.67, Si42 2.67"}, "loewdin_charges_e": {"Te58": 0.4, "mean of all atoms": 0.04}, "moments_muB": {"cell": 0.0, "Si11": 0.2, "Si9": -0.16, "Si6": -0.15, "Si8": 0.14}, "gap_eV": {"r²SCAN+rVV10": 0.3, "HSE06-D3(BJ)": 0.43}, "band_edges_from_the_vacuum_eV": {"r²SCAN+rVV10": {"highest_filled": -4.97, "lowest_empty": -4.67}, "HSE06-D3(BJ)": {"highest_filled": -4.93, "lowest_empty": -4.5}}, "dipole_e_Å": -0.68, "positions_Å": "Si38 5.75 5.53 22.28; Si42 5.75 9.85 22.28; Te58 5.79 7.69 20.71; Si74 3.71 7.69 19.05; Si75 7.85 7.69 19.05"}, {"state": "Te in the fourth atomic layer (under a dimer row)", "formula": "Si₂₂₃H₃₂Te", "forms_relaxed_by_dft": 3, "bonded_neighbours_Å": {"Te59": "Si76 2.53, Si75 2.53, Si39 3.07, Si43 3.08"}, "loewdin_charges_e": {"Te59": 0.09, "mean of all atoms": 0.04}, "moments_muB": {"cell": 0.0, "Si11": 0.37}, "gap_eV": {"r²SCAN+rVV10": 0.12, "HSE06-D3(BJ)": 0.17}, "band_edges_from_the_vacuum_eV": {"r²SCAN+rVV10": {"highest_filled": -4.81, "lowest_empty": -4.68}, "HSE06-D3(BJ)": {"highest_filled": -4.71, "lowest_empty": -4.54}}, "dipole_e_Å": -0.39, "positions_Å": "Si39 9.63 5.14 22.32; Si43 9.63 10.24 22.33; Te59 9.63 7.69 20.61; Si75 7.57 7.69 19.13; Si76 11.69 7.69 19.14"}, {"state": "Te in the sixth atomic layer", "formula": "Si₂₂₃H₃₂Te", "forms_relaxed_by_dft": 3, "bonded_neighbours_Å": {"Te87": "Si102 2.60, Si103 2.63, Si71 2.63, Si75 2.64"}, "loewdin_charges_e": {"Te87": 0.43, "mean of all atoms": 0.04}, "moments_muB": {"cell": 0.0, "Si7": 0.14, "Si5": -0.13, "Si12": 0.13, "Si10": -0.13}, "gap_eV": {"r²SCAN+rVV10": 0.23, "HSE06-D3(BJ)": 0.34}, "band_edges_from_the_vacuum_eV": {"r²SCAN+rVV10": {"highest_filled": -4.96, "lowest_empty": -4.73}, "HSE06-D3(BJ)": {"highest_filled": -4.91, "lowest_empty": -4.57}}, "dipole_e_Å": -1.03, "positions_Å": "Si71 7.66 3.62 19.39; Si75 7.63 7.92 19.40; Te87 7.64 5.76 17.87; Si102 5.56 5.76 16.31; Si103 9.82 5.76 16.38"}, {"state": "Te in the ninth atomic layer", "formula": "Si₂₂₃H₃₂Te", "forms_relaxed_by_dft": 3, "bonded_neighbours_Å": {"Te139": "Si151 2.64, Si122 2.64, Si155 2.64, Si123 2.68"}, "loewdin_charges_e": {"Te139": 0.37, "mean of all atoms": 0.04}, "moments_muB": {"cell": 0.0}, "gap_eV": {"r²SCAN+rVV10": 0.14, "HSE06-D3(BJ)": 0.17}, "band_edges_from_the_vacuum_eV": {"r²SCAN+rVV10": {"highest_filled": -4.89, "lowest_empty": -4.75}, "HSE06-D3(BJ)": {"highest_filled": -4.78, "lowest_empty": -4.61}}, "dipole_e_Å": -1.11, "positions_Å": "Si122 5.55 7.69 15.28; Si123 9.88 7.68 15.37; Te139 7.72 7.69 13.79; Si151 7.69 5.54 12.26; Si155 7.69 9.84 12.26"}]}, "notes_on_the_results": {"doubts": ["As DFT relaxed the state “Te in the top atomic layer”, Te11–Si39 and Te11–Si43 parted.", "As DFT relaxed the state “Te in the third atomic layer (under a dimer row)”, Si8–Te39 and Si11–Te39 parted.", "As DFT relaxed the state “Te in the fourth atomic layer (under a dimer row)”, Si7–Si39 and Si15–Si43 formed.", "The slab is bonded otherwise in the state “Te in the fourth atomic layer (under a dimer row)” than in “Te in the ninth atomic layer” (Si8–Si39 and Si16–Si43 formed), so the energy between them includes that rebuilding.", "In the deep reference the dopant's electrons are spread out, while with the dopant in a shallower site they're trapped on one or two other atoms. That value includes this trapping, which a hybrid tends to favour.", "The program warned of the electronic state or energy of the state “Te in the third atomic layer (between the dimer rows)” (unconfirmed state).", "The program warned of the electronic state or energy of the state “Te in the fourth atomic layer (between the dimer rows)” (unconfirmed state).", "The relaxation of the state “Te in the ninth atomic layer” ran out of steps, with a largest force of 0.03 eV/Å."]}, "run_times": ["r²SCAN+rVV10 relaxation in our DFT code, with the learned potential PET-MAD choosing the steps, 45 runs (256 atoms): 184 to 26,884 s each on 16 vCPUs (AMD EPYC, Intel Xeon).", "r²SCAN+rVV10 single point in our DFT code, with a search for lower electronic states, 38 runs (256 atoms): 500 to 4,148 s each on 16 vCPUs (AMD EPYC, Intel Xeon, Intel Xeon 6975P-C).", "a run of our DFT code that needed more memory, 6 runs (256 atoms): 274 to 776 s each on 16 vCPUs (AMD EPYC, Intel Xeon).", "r²SCAN+rVV10 single point in our DFT code, with a search for lower electronic states, 6 runs (256 atoms): 430 to 5,060 s each on 32 vCPUs (AMD EPYC, Intel Xeon).", "rev-vdW-DF2 single point in our DFT code, with a search for lower electronic states, 8 runs (256 atoms): 330 to 1,957 s each on 16 vCPUs (AMD EPYC, Intel Xeon).", "RPBE single point in our DFT code, with a search for lower electronic states, 8 runs (256 atoms): 116 to 1,032 s each on 16 vCPUs (AMD EPYC, Intel Xeon).", "HSE06-D3(BJ) single point in our DFT code, with a search for lower electronic states, 8 runs (256 atoms): 38 to 73 s each on one H100.", "r²SCAN+rVV10 single point in our DFT code, with a search for lower electronic states, 8 runs (256 atoms): 586 to 2,607 s each on 60 vCPUs (AMD EPYC)."]}